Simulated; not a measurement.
{"material": "amorphous SiO₂/largely crystalline HfO₂ with an oxide layer of 50% W and 50% Zr, at 10.9×10¹⁴ cations/cm²", "family": "thinner and thicker dipole layers between amorphous silica and largely crystalline hafnia", "design": {"dopant": "Zr", "codopant": "W", "share": 50, "cations": 12}, "added_cations_1e14_per_cm2": {"W": 5.44, "Zr": 5.44}, "method": "Learned potentials made this structure. NEP89 quenched the two films, and PET-MAD relaxed them, and then, with every mass set to 25 u, melted the middle of the stack at 5000 K, held it at 3200 K for 4.5 ps, cooled it to 1400 K in 9 ps and then to 100 K, and relaxed it. r²SCAN at 500 eV (PAW, Γ point, dipole correction) then relaxed it for up to 12 steps, towards 0.12 eV/Å. Atoms tagged 0 stayed where the potentials put them, and those tagged 2 moved as one body. The undoped stacks' and crystalline oxides' values were calculated beforehand in the DFT code, with the same PAW files. A threshold shift is the vacuum step of a blank, which is the same stack with a layer of HfO₂, less this stack's. The blank's layer has as many cations as this one. What HSE06 adds to the blank is taken from a blank with eight. No cell was tested for whether bonds still join the silica to the hafnia.", "check_against_measurements": "At this dose the method failed its check. With La, Al and Y, mean shifts from the blank were 0.37 V off, where predicting no shift gives 0.29, though the three came out in the measured order. From the stack with no layer, which wasn't the check's zero, they were 0.20 V off. The measured values were interpolated or scaled from other doses, and the other elements and quantities are unchecked at this one. No measured shift was compared for W. No measured shift was compared for Zr.", "limits": "There is no silicon channel, gate metal or fixed charge, and the layer was put at the interface by hand. The potentials have no explicit long-range electrostatics. PET-MAD's energies favour large dipoles more than r²SCAN's do, so it probably exaggerates differences between layers. The slab's free faces can set its gap. The melt's height is fixed by an assumed volume for each oxide, which the added thickness mostly repeats.", "note": "This is one small glass. Its step scatters from glass to glass by 0.6 to 1.2 V, depending on the layer, so only the mean of many is a prediction. A state's shares are as the DFT code divides it among the atoms, and another division would give other shares.", "zero_of_the_shifts": "The blank only adds HfO₂ to HfO₂, which should shift nothing, yet its vacuum step lies 0.41 ± 0.05 V from that of the stack with no layer, for an unknown cause. So the zero of these shifts is unsure by about that much, and those from the blank were mostly more negative than the measured ones. This layer's mean shift is negative from the blank and positive from the stack with no layer, so the calculation doesn't show which way it moves a threshold.", "threshold_shift_of_all_cells_V": {"mean": -0.16, "standard_error": 0.068, "cells": 128, "mean_from_the_stack_with_no_layer": 0.25}, "r2SCAN": {"vacuum_step_hafnia_less_silica_eV": -1.912, "slab_gap_eV": 3.427, "highest_filled_state_shares": {"O": 0.96, "Si": 0.03, "Hf": 0.0, "W": 0.0, "Zr": 0.01}, "lowest_empty_state_shares": {"O": 0.37, "Si": 0.0, "Hf": 0.02, "W": 0.56, "Zr": 0.05}, "threshold_shift_V": -0.08, "largest_force_left_eV_per_angstrom": 0.105, "dopants": {"W": {"effective_coordination_number": 4.24, "oxygen_bond_angstrom": 1.815, "share_of_its_oxygens_on_Si": 0.15, "share_of_its_oxygens_on_Hf": 0.23}, "Zr": {"effective_coordination_number": 5.22, "oxygen_bond_angstrom": 2.074, "share_of_its_oxygens_on_Si": 0.26, "share_of_its_oxygens_on_Hf": 0.32}}, "Si_O_Si_bridges": 42, "oxygens_on_one_Si": 12, "O_O_bonds": 0}, "structure_from_the_learned_potentials": {"cell_angstrom": [10.5, 10.5, 32.0], "elements": "O O Si O Si Si Si O O O O Si O O O O O O O Si O Si O Si O Si Si O O Si O Si O O O O O Si O O Si O Si Si O O Si O O O O Si Si O O O Si O Si O O O O O O O O Si O Si Si O Hf O O Hf O Hf O O Hf O Hf O O O O O Hf Hf O O Hf O O O O Hf O O Hf O O O O O O O Hf Hf O O O O Hf O Hf O Hf Hf O O Hf Hf Hf O O Hf O O Hf O Hf O O O O Hf O Hf O O O O W O O Zr Zr O O O O O O W Zr O O O Zr O W O O Zr O O O O O W O W O Zr O O O O O O O W O O", "tags": "011100011011011010010101011011011011110001000101111110110001100010011101221111111222212112211211212112111122122121222221122211212222211122112121111111111111111111111111111111111111111111", "positions_angstrom": [[1.367, 3.552, 9.036], [2.302, 5.45, 10.65], [6.838, 4.967, 9.594], [5.284, 3.455, 11.57], [2.68, 0.043, 7.241], [1.785, 3.06, 7.54], [7.221, 2.867, 5.925], [5.586, 6.737, 15.385], [9.2, 0.395, 10.409], [1.906, 1.447, 7.473], [7.535, 9.132, 11.473], [8.71, 8.274, 12.249], [5.672, 4.278, 8.628], [10.286, 1.206, 13.26], [8.446, 5.63, 14.878], [3.459, 10.0, 8.587], [7.797, 4.232, 10.726], [0.466, 3.497, 6.615], [2.461, 7.602, 8.567], [8.964, 5.108, 11.502], [6.526, 1.433, 5.524], [2.29, 8.463, 13.689], [8.234, 2.994, 7.277], [7.654, 10.393, 10.433], [9.153, 5.465, 6.547], [5.426, 5.035, 11.976], [5.856, 1.94, 11.871], [6.089, 9.77, 6.758], [6.706, 1.18, 10.71], [2.924, 7.834, 16.373], [8.081, 5.749, 8.866], [0.031, 9.997, 10.666], [0.969, 9.201, 14.242], [5.876, 3.805, 6.138], [10.29, 5.054, 10.581], [10.134, 8.782, 11.65], [4.092, 5.842, 12.384], [1.198, 4.254, 10.498], [10.291, 7.312, 7.86], [7.688, 7.738, 7.335], [4.943, 3.433, 7.449], [9.294, 4.249, 12.828], [8.811, 6.591, 7.668], [9.366, 3.856, 6.395], [3.839, 0.305, 6.093], [3.748, 7.893, 10.638], [5.399, 0.698, 6.49], [2.374, 1.536, 13.428], [8.59, 6.661, 11.92], [6.368, 5.12, 13.314], [4.558, 1.01, 12.104], [3.025, 6.666, 11.468], [9.168, 4.223, 14.416], [5.242, 8.067, 8.548], [5.928, 5.834, 10.636], [1.204, 3.074, 11.637], [3.756, 8.474, 9.119], [8.5, 3.417, 5.005], [6.584, 8.789, 7.925], [6.768, 2.01, 13.197], [2.01, 7.464, 12.446], [1.533, 9.385, 6.945], [3.312, 3.668, 7.238], [7.314, 9.8, 8.974], [8.73, 8.805, 13.778], [0.505, 9.265, 9.337], [5.182, 1.82, 7.68], [1.118, 1.618, 12.388], [8.003, 10.478, 19.162], [3.77, 0.676, 13.484], [1.046, 8.33, 8.123], [1.209, 0.454, 11.236], [8.411, 9.61, 25.46], [4.913, 0.545, 26.987], [10.159, 9.283, 21.205], [10.208, 7.942, 22.842], [1.369, 9.332, 23.23], [4.96, 5.258, 21.637], [8.34, 1.438, 23.093], [4.874, 9.282, 23.323], [10.09, 2.516, 22.964], [10.158, 5.478, 25.179], [1.406, 4.358, 25.464], [3.161, 0.222, 25.176], [3.159, 5.469, 25.169], [3.248, 3.888, 21.387], [10.161, 0.227, 25.168], [4.921, 1.488, 23.05], [8.341, 5.347, 21.724], [6.661, 6.945, 26.561], [1.409, 0.544, 26.989], [10.046, 3.898, 21.509], [1.386, 0.124, 21.199], [1.406, 2.986, 26.938], [1.384, 1.5, 22.81], [1.417, 4.036, 23.288], [4.906, 2.987, 26.942], [6.654, 2.664, 22.907], [3.158, 2.943, 24.982], [6.649, 6.472, 21.286], [4.912, 10.496, 21.626], [8.408, 5.797, 26.995], [2.136, 3.405, 17.178], [4.85, 6.767, 23.029], [10.109, 6.21, 17.349], [1.445, 6.786, 23.094], [10.159, 8.2, 24.982], [6.66, 8.198, 24.978], [6.619, 7.864, 22.869], [10.16, 6.948, 26.566], [4.91, 5.796, 26.984], [3.152, 9.377, 21.366], [10.161, 2.951, 24.981], [8.38, 4.03, 23.358], [3.161, 6.942, 26.557], [3.16, 8.195, 24.973], [10.161, 1.694, 26.562], [6.662, 0.226, 25.17], [6.661, 1.692, 26.566], [3.158, 2.585, 22.878], [6.656, 9.284, 21.461], [8.411, 0.544, 26.988], [1.41, 9.609, 25.46], [3.16, 1.692, 26.566], [1.336, 5.268, 21.624], [4.907, 4.043, 23.331], [8.409, 8.239, 26.934], [3.101, 7.966, 22.859], [4.909, 8.237, 26.931], [8.412, 2.986, 26.936], [4.909, 4.354, 25.463], [6.661, 5.473, 25.172], [8.41, 4.361, 25.466], [3.372, 1.396, 18.079], [8.501, 9.315, 23.279], [1.591, 9.746, 19.239], [1.412, 8.238, 26.932], [4.911, 9.608, 25.46], [9.885, 1.342, 21.141], [8.39, 10.437, 21.576], [1.412, 5.796, 26.99], [9.92, 3.188, 17.631], [6.655, 2.947, 24.985], [2.874, 7.465, 14.833], [3.257, 6.552, 19.127], [3.405, 9.597, 13.409], [5.253, 0.073, 19.528], [6.539, 1.917, 15.13], [9.879, 10.264, 14.592], [3.258, 6.478, 17.278], [0.241, 4.112, 14.987], [3.863, 9.08, 16.782], [6.574, 1.185, 17.405], [0.562, 1.259, 15.936], [5.206, 2.788, 19.31], [0.648, 2.963, 16.372], [2.962, 2.877, 19.385], [1.352, 4.286, 19.709], [4.277, 5.092, 19.458], [6.686, 1.291, 21.192], [10.16, 2.952, 19.696], [6.835, 8.739, 17.183], [8.612, 6.136, 18.217], [1.252, 1.749, 19.674], [8.73, 7.758, 18.968], [0.303, 8.403, 18.438], [8.771, 4.98, 19.586], [8.382, 6.808, 23.141], [3.116, 6.454, 21.234], [1.476, 6.95, 19.351], [10.142, 6.413, 21.421], [7.859, 10.074, 17.326], [1.45, 8.264, 16.911], [6.515, 1.637, 19.238], [5.77, 3.835, 15.672], [3.55, 10.054, 18.474], [3.304, 1.351, 21.04], [7.951, 0.348, 15.565], [7.238, 5.678, 17.162], [9.594, 9.517, 17.0], [6.652, 4.012, 21.446], [4.725, 1.082, 14.735], [4.208, 7.993, 19.287], [6.575, 5.378, 15.174], [8.03, 2.569, 19.353], [8.341, 3.049, 15.113]]}, "structure_after_r2SCAN": {"cell_angstrom": [10.5, 10.5, 32.0], "elements": "O O Si O Si Si Si O O O O Si O O O O O O O Si O Si O Si O Si Si O O Si O Si O O O O O Si O O Si O Si Si O O Si O O O O Si Si O O O Si O Si O O O O O O O O Si O Si Si O Hf O O Hf O Hf O O Hf O Hf O O O O O Hf Hf O O Hf O O O O Hf O O Hf O O O O O O O Hf Hf O O O O Hf O Hf O Hf Hf O O Hf Hf Hf O O Hf O O Hf O Hf O O O O Hf O Hf O O O O W O O Zr Zr O O O O O O W Zr O O O Zr O W O O Zr O O O O O W O W O Zr O O O O O O O W O O", "tags": "011100011011011010010101011011011011110001000101111110110001100010011101221111111222212112211211212112111122122121222221122211212222211122112121111111111111111111111111111111111111111111", "positions_angstrom": [[1.367, 3.552, 9.036], [2.276, 5.459, 10.639], [6.842, 4.961, 9.598], [5.222, 3.404, 11.582], [2.68, 0.043, 7.241], [1.785, 3.06, 7.54], [7.221, 2.867, 5.925], [5.398, 6.581, 15.38], [9.178, 0.41, 10.389], [1.906, 1.447, 7.473], [7.506, 9.156, 11.467], [8.67, 8.291, 12.236], [5.672, 4.278, 8.628], [10.245, 1.227, 13.226], [8.29, 5.71, 14.93], [3.459, 10.0, 8.587], [7.793, 4.231, 10.747], [0.466, 3.497, 6.615], [2.461, 7.602, 8.567], [8.947, 5.121, 11.524], [6.526, 1.433, 5.524], [2.214, 8.411, 13.72], [8.234, 2.994, 7.277], [7.632, 10.41, 10.423], [9.153, 5.465, 6.547], [5.375, 4.991, 11.972], [5.801, 1.893, 11.888], [6.089, 9.77, 6.758], [6.677, 1.185, 10.716], [2.698, 7.625, 16.416], [8.081, 5.749, 8.866], [0.005, 10.01, 10.646], [0.911, 9.204, 14.261], [5.876, 3.805, 6.138], [10.269, 5.037, 10.602], [10.1, 8.824, 11.666], [4.059, 5.832, 12.375], [1.184, 4.256, 10.493], [10.291, 7.312, 7.86], [7.688, 7.738, 7.335], [4.943, 3.433, 7.449], [9.274, 4.333, 12.901], [8.811, 6.591, 7.668], [9.366, 3.856, 6.395], [3.839, 0.305, 6.093], [3.729, 7.899, 10.644], [5.399, 0.698, 6.49], [2.337, 1.476, 13.407], [8.567, 6.683, 11.899], [6.306, 5.029, 13.319], [4.524, 0.926, 12.111], [2.998, 6.669, 11.465], [9.042, 4.321, 14.478], [5.242, 8.067, 8.548], [5.91, 5.796, 10.65], [1.202, 3.086, 11.644], [3.756, 8.474, 9.119], [8.5, 3.417, 5.005], [6.584, 8.789, 7.925], [6.693, 1.934, 13.234], [1.965, 7.456, 12.436], [1.533, 9.385, 6.945], [3.312, 3.668, 7.238], [7.314, 9.8, 8.974], [8.663, 8.82, 13.772], [0.505, 9.265, 9.337], [5.182, 1.82, 7.68], [1.097, 1.62, 12.364], [7.628, 10.224, 19.21], [3.714, 0.598, 13.481], [1.046, 8.33, 8.123], [1.183, 0.467, 11.209], [7.992, 9.161, 25.599], [4.494, 0.096, 27.126], [9.787, 8.99, 21.367], [9.816, 7.584, 22.976], [0.962, 8.9, 23.434], [4.549, 4.911, 21.774], [7.936, 1.046, 23.237], [4.477, 8.892, 23.437], [9.682, 2.153, 23.084], [9.739, 5.029, 25.317], [0.987, 3.91, 25.603], [2.742, -0.227, 25.314], [2.74, 5.02, 25.308], [2.822, 3.583, 21.535], [9.742, -0.222, 25.306], [4.523, 1.099, 23.173], [7.942, 5.0, 21.862], [6.242, 6.496, 26.699], [0.99, 0.095, 27.127], [9.646, 3.575, 21.656], [0.972, -0.162, 21.252], [0.987, 2.537, 27.077], [0.977, 1.124, 22.908], [0.999, 3.63, 23.428], [4.486, 2.538, 27.081], [6.25, 2.286, 23.03], [2.739, 2.494, 25.121], [6.248, 6.138, 21.412], [4.507, 10.144, 21.736], [7.989, 5.349, 27.133], [1.838, 3.304, 17.39], [4.439, 6.382, 23.167], [9.85, 5.848, 17.467], [1.054, 6.386, 23.237], [9.74, 7.752, 25.12], [6.24, 7.75, 25.116], [6.212, 7.503, 22.987], [9.741, 6.499, 26.705], [4.491, 5.347, 27.122], [2.711, 9.087, 21.542], [9.742, 2.502, 25.119], [7.977, 3.63, 23.488], [2.742, 6.494, 26.696], [2.741, 7.746, 25.112], [9.742, 1.245, 26.701], [6.242, -0.223, 25.309], [6.242, 1.243, 26.704], [2.76, 2.218, 22.996], [6.254, 8.951, 21.583], [7.992, 0.095, 27.127], [0.991, 9.16, 25.598], [2.741, 1.243, 26.705], [0.948, 4.913, 21.779], [4.482, 3.643, 23.458], [7.99, 7.79, 27.072], [2.683, 7.61, 22.982], [4.49, 7.788, 27.07], [7.993, 2.537, 27.075], [4.49, 3.906, 25.602], [6.242, 5.025, 25.311], [7.991, 3.912, 25.604], [2.955, 1.142, 18.191], [8.081, 8.918, 23.397], [1.257, 9.446, 19.318], [0.993, 7.789, 27.071], [4.492, 9.16, 25.598], [9.449, 1.035, 21.246], [7.987, 10.093, 21.713], [0.993, 5.348, 27.128], [9.602, 2.897, 17.735], [6.236, 2.498, 25.124], [2.7, 7.346, 14.856], [2.949, 6.31, 19.211], [3.366, 9.514, 13.468], [4.884, -0.203, 19.617], [6.411, 1.87, 15.16], [9.814, 10.283, 14.532], [3.046, 6.296, 17.353], [0.051, 4.119, 15.167], [3.622, 8.87, 16.865], [6.279, 1.004, 17.466], [0.406, 1.228, 15.934], [4.827, 2.491, 19.447], [0.387, 2.892, 16.503], [2.566, 2.606, 19.512], [0.922, 3.982, 19.852], [3.896, 4.808, 19.584], [6.3, 0.965, 21.294], [9.747, 2.662, 19.825], [6.715, 8.614, 17.003], [8.34, 5.85, 18.319], [0.852, 1.454, 19.814], [8.48, 7.507, 18.985], [0.02, 8.126, 18.429], [8.398, 4.703, 19.707], [7.972, 6.421, 23.281], [2.704, 6.16, 21.329], [1.172, 6.665, 19.348], [9.755, 6.091, 21.545], [7.668, 9.971, 17.341], [1.194, 8.009, 16.913], [6.146, 1.346, 19.326], [5.555, 3.729, 15.654], [3.208, 9.8, 18.542], [2.929, 1.051, 21.15], [7.92, 0.401, 15.663], [6.997, 5.469, 17.203], [9.414, 9.432, 17.168], [6.243, 3.679, 21.604], [4.637, 1.011, 14.749], [3.861, 7.772, 19.455], [6.43, 5.256, 15.187], [7.631, 2.32, 19.5], [8.118, 3.187, 15.136]]}, "run_times": ["melt and quench of 2 cells with the learned potential PET-MAD, 64 runs (186 atoms): 4,592 to 6,851 s each on 4 vCPUs (AMD EPYC).", "r²SCAN relaxation, 128 runs (186 atoms): 148 to 1,033 s each on 16 vCPUs (AMD EPYC, Intel Xeon).", "HSE06 single point, 4 runs (186 atoms): 611 to 1,264 s each on 16 vCPUs (AMD EPYC, Intel Xeon)."]}